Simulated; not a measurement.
{"formula": "Pb2Pt3O8", "space_group": "C2/m", "property": "effective masses", "method": {"name": "r²SCAN+rVV10 without spin–orbit coupling or phonons, as the bare bands' conductivity masses, averaged over each edge's carriers at 300 K", "program": "The DFT code and BoltzTraP2 26.3.1"}, "notes": ["The layers lie in the bc plane.", "By the lengths of its bonds it only just counts as layered, so the mass within its layers needn't be that of separate sheets.", "A carrier's mass is the harmonic mean over directions.", "The distance to the next band is the least at one k-point, among the states within 0.1 eV of the edge.", "Spin–orbit coupling on its heavy atoms can change the masses markedly.", "Coordinates of k are in the reciprocal axes of the conventional cell."], "caution": "Some of these results are doubtful; see the notes after them.", "structure": {"cell": {"a": 12.018, "b": 6.216, "c": 5.368, "beta": 110.53}, "sites": [["Pb", "4i", 0.2983, 0, 0.8424], ["Pt", "2a", 0, 0, 0], ["Pt", "4h", 0, 0.2513, 0.5], ["O", "4i", 0.0877, 0, 0.4011], ["O", "4i", 0.4063, 0, 0.5577], ["O", "8j", 0.0951, 0.227, 0.8922]], "relaxed_in": "r²SCAN+rVV10", "starting_structure": "a calculated one from the Open Quantum Materials Database"}, "values": {"electron_mass_mₑ": 1.2, "electron_masses_by_direction_mₑ": {"along b": 0.85, "at 7° from a": 1.2, "at 7° from the normal to the ab plane": 2.1}, "electron_mass_within_layers_mₑ": 1.2, "electron_density_of_states_mass_mₑ": 3.3, "effective_density_of_conduction_states_at_300_K_per_cm3": 1.5e+20, "conduction_bottom_at": "near k = (0.13, 0.3, 0.34)", "distance_to_the_next_conduction_band_eV": 0.07, "hole_mass_mₑ": 1.6, "hole_masses_by_direction_mₑ": {"along a": 0.77, "normal to the ab plane": 2.5, "along b": 5.3}, "hole_mass_within_layers_mₑ": 2.9, "hole_density_of_states_mass_mₑ": 3.3, "effective_density_of_valence_states_at_300_K_per_cm3": 1.5e+20, "valence_top_at": "near k = (1.07, 0, −0.4)", "distance_to_the_next_valence_band_eV": 0.46}, "ground_state": {"method": "r²SCAN+rVV10", "program": "dft", "energy_above_hull_meV_per_atom": 59, "magnetic_order": "none"}, "notes_on_the_results": {"notes": ["HSE06 puts the valence top at zone-boundary point k = (1, 0, −0.5), so the holes' masses may differ from these.", "The gap of these bands, 1.04 eV, is well under HSE06's with spin–orbit coupling, 2.09, so their edges may be other states than the real ones, or have other shapes.", "The remaining notes are on the crystal's structure and ground state.", "In our tests on compounds of Rh, Ir, Pd, Pt or Au with oxygen or a halogen, so narrow a gap in r²SCAN+rVV10 was typically 45 to 65% narrower than HSE06's, which may itself be too wide."], "on_the_method": {"known_error": "These bands' gap is far from HSE06's, which our tests don't cover, and a light band's mass can then be off by a factor of two or more."}}, "run_times": {"this_property": ["r²SCAN+rVV10 single point with band energies, 5 runs (13 atoms, 48 k-points): from 5 s (bands at 88 k-points) to 40 s (bands at 320 k-points) on 16 vCPUs, summing to 80 s.", "r²SCAN+rVV10 single point with band energies (13 atoms, 48 k-points, bands at 2 k-points): 5 s on 4 vCPUs (AMD EPYC).", "BoltzTraP2, band interpolation and Boltzmann transport (13 atoms, 4 bands, 618 irreducible k-points): 11 s on 4 vCPUs (AMD EPYC).", "Together these used 22 vCPU-minutes."]}}